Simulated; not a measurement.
{"formula": "RaDyAgTe3", "space_group": "Cmcm", "property": "refractive index and optical absorption", "method": {"name": "r²SCAN+rVV10 by independent particles, moved to HSE06's gap, without excitons, local fields, phonons or spin–orbit coupling", "program": "our DFT code", "known_error": "We have no test with 4f electrons held in the core, and in our tests on 54 other crystals with direct gaps over 1.2 eV, it missed the refractive index measured below the gap by 3% on average."}, "notes": ["If p, d or f levels of Te form a band edge, spin–orbit coupling mixes them, which can brighten a weak or forbidden transition, though not one that parity forbids, and can shrink the spread between polarisations. The 4f electrons of Dy are held in the core, so every transition from or to them is missing, and the real crystal can absorb light below these onsets.", "The onsets share the error of HSE06's gap. In our tests on 80 compounds of Cu or Ag, HSE06 missed the measured gap by 0.35 eV on average, and was usually too narrow.", "Coordinates of k are in the reciprocal axes of the conventional cell.", "The remaining notes are on the crystal's structure and ground state.", "Nearly all the compounds of Ra from which the hull is built are copies of like elements' compounds, so a missing competing phase is likelier than usual.", "Dy is calculated as trivalent, with its 4f electrons held in the core, so their moment and levels are left out. Its PAW file is pslibrary's, regenerated with an added f projector that was set by agreement with VASP.", "r²SCAN+rVV10 puts Cu's and Ag's filled d levels too high, so such a compound's gap is typically 0.6 to 1.1 eV too narrow, and can close.", "With spin–orbit coupling a gap in r²SCAN+rVV10 is usually too narrow, so it needn't be nearer the real one than the gap without.", "The ground state's values with spin–orbit coupling are our DFT code's without it, plus the changes that VASP finds in r²SCAN, since our DFT code can't add it with our PAW files that hold 4f electrons in the core."], "caution": "Some of these results are doubtful; see the notes after them.", "structure": {"cell": {"a": 4.537, "b": 15.213, "c": 11.459}, "sites": [["Ag", "4c", 0, 0.4667, 0.25], ["Ra", "4c", 0, 0.7536, 0.25], ["Dy", "4a", 0, 0, 0], ["Te", "4c", 0, 0.0746, 0.25], ["Te", "8f", 0, 0.3639, 0.0483]], "relaxed_in": "r²SCAN+rVV10", "starting_structure": "a guess, made by putting other elements into another crystal's structure, with its cell estimated from like compounds, by learned potentials and a fit to DFT's volumes"}, "values": {"refractive_index_at_long_wavelengths": 2.78, "electronic_permittivity": 7.75, "refractive_index_at_589_nm": 3.14, "refractive_index_at_589_nm_by_polarisation": {"along a": 3.15, "along b": 3.12, "along c": 3.16}, "birefringence_at_long_wavelengths": 0.08, "birefringence_at_589_nm": 0.047, "abbe_number": null, "onset_of_direct_absorption_at_1_per_μm_eV": 1.84, "onset_above_band_gap_eV": 0.45, "onset_of_direct_absorption_at_10_per_μm_eV": 2.97, "direct_absorption_at_589_nm_per_μm": 1.3, "efficiency_of_an_ideal_solar_cell_0.5_μm_thick_by_direct_absorption_percent": 16.3}, "ground_state": {"method": "r²SCAN+rVV10", "program": "our DFT code", "energy_above_hull_meV_per_atom": 0, "magnetic_order_without_4f_moments": "none"}, "notes_on_the_results": {"notes": ["Every transition is moved up by 0.35 eV, which makes the least direct gap 1.72 eV, as in HSE06. The band gap in HSE06 is 1.39 eV, and without phonons nothing is absorbed between the two.", "The transition across r²SCAN+rVV10's least direct gap, at the zone-boundary point k = (0, 1, 0), is weak: its Kane energy 2|p|²/m is 0.03 eV, as a mean over polarisations (0.00 along a, 0.00 along b and 0.08 along c). The first transition at that point whose mean Kane energy is 1 eV or more lies 1.39 eV higher.", "Some polarisation reaches 1 per μm at 1.77 eV, and at 2.60 eV all of them do, a spread of 0.83 eV. By axis, it is first reached at 1.77 eV along a, 2.10 eV along b and 2.60 eV along c.", "Up to 9 eV, the mean ε₂, smoothed by 0.1 eV, has peaks of 13 at 3.6 eV and 12 at 4.5 eV.", "Light of 589 nm lies above the direct gap, so the index there is the real part of a complex one, which we haven't tested and which can change fast with the wavelength. The mean index rises by 0.2938 from 656 to 486 nm, for an Abbe number of 7.3, which doesn't count, since the crystal absorbs at or near those wavelengths.", "Sunlight (AM1.5G) offers 33.5 mA/cm² above the band gap of 1.39 eV, of which a film 500 nm thick on a mirror, with no reflection at its front, absorbs 16.6 by direct transitions. With only the radiative loss of a perfect absorber with that gap, a film's efficiency would be 16.3%. With so indirect a gap a real film also absorbs with a phonon's help, as silicon does, and could be far more efficient.", "Spin–orbit coupling, which is left out, narrows the least direct gap by an estimated 0.22 eV, and may move the onsets by as much. The absorption at 589 nm could then be much stronger.", "The remaining notes are on the crystal's structure and ground state.", "The ground state's band edges weren't searched for again with spin–orbit coupling, so its gap with that may be too wide."]}, "run_times": {"this_property": ["Our DFT code, HSE06 single point with band energies (12 atoms, 24 k-points, bands at 2 k-points): 2.5 min on 32 vCPUs (Intel Xeon).", "Our DFT code, r²SCAN+rVV10 single point with independent-particle optics, 2 runs (12 atoms, 40 k-points): 51 s (1 k-point for the optics, 40 empty bands) and 9.6 min (89 empty bands, k·p interpolation between the k-points) on 4 vCPUs (AMD EPYC).", "Together these used 2.1 vCPU-hours."]}}